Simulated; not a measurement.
{"material": "amorphous Al₄₇Y₄₁Si₁₂ oxide", "family": "silicate, aluminate and oxynitride glasses", "design": {"Al": 47, "Mg": 0, "Sr": 0, "La": 0, "Y": 41, "Sc": 0, "Ta": 0, "Ti": 0, "nitrogen": 0}, "nominal_atomic_percent": {"Al": 18.36, "Y": 16.02, "Si": 4.69, "O": 60.94}, "method": "A learned potential (a NEP fitted to r²SCAN) cooled 16 melts of about 401 atoms from 3402 K at 7 K/ps in LAMMPS. Anions were kept from pairing in the melts, and any percentage of N in the name is of the anions. The densities and neighbours are the potential's, at 300 K, over the 16 that stayed amorphous. The mean coordination counts the anions around a cation, which lie within 2.4 Å of Al, 2.1 Å of Si and 3 Å of Y. The neighbours are counted in the same way. The rest are means over small cells, which the potential quenched faster. r²SCAN in the DFT code relaxed the atoms without spin, in a cell whose volume the potential had set, and HSE06 was run on the result. A gap lies between a cell's highest filled and lowest empty levels at Γ, so tail and defect states count. The formation energy is from the elements' crystals and O₂ and N₂ molecules, with no correction. The quench is many orders of magnitude faster than any real melt's, and the glass has no hydrogen or pores, so a deposited film may be denser or lighter. This composition may crystallise or unmix when it is really melted.", "check_against_measurements": {"summary": "This method's density was compared with 56 measurements on bulk silicate, aluminate and oxynitride glasses, of which 23 were new after the potential's last refit. It was 4% low on average and 11% low at worst, in the only glass with Ta, and a change between two glasses was off by 3.7% (root mean square). Only one glass had Ti, and every one with nitrogen also had Mg, Sr, Sc, Y or La. The number density is the same quantity over the known mean mass, so it has the same errors. No deposited film was compared, and nor was any gap, formation energy or coordination number.", "properties": {"density": {"bar": "met", "least_change_taken_as_resolved": "8%"}, "number density": {"bar": "met", "least_change_taken_as_resolved": "8%"}}}, "density_g_per_cm3": {"mean": 3.906, "standard_error": 0.016}, "atoms_per_nm3": {"mean": 77.737, "standard_error": 0.335}, "mean_coordination": {"mean": 5.218, "standard_error": 0.023}, "formation_energy_ev_per_atom": {"mean": -3.385, "standard_error": 0.003}, "r2scan_gap_ev": {"mean": 4.406, "standard_error": 0.089}, "hse06_gap_ev": {"mean": 5.437, "standard_error": 0.087}, "each_glass_density_g_per_cm3": [3.912, 3.845, 3.858, 3.894, 3.899, 4.039, 3.869, 3.822, 3.893, 3.821, 3.993, 3.988, 3.921, 3.989, 3.904, 3.854], "neighbours": {"Al": {"O": {"number": 4.296, "distance_angstrom": 1.806}}, "Si": {"O": {"number": 4.007, "distance_angstrom": 1.637}}, "Y": {"O": {"number": 6.629, "distance_angstrom": 2.373}}}, "small_cells": {"asked": 6, "relaxed": 6, "with_hse06": 6, "whose_relaxation_ended_early": 0, "with_crystalline_order": 0}, "run_times": ["a learned potential's quench at 7 K/ps in LAMMPS, 4 melts to a run, 4 runs (402 atoms): 3,063 to 4,642 s each on 4 vCPUs (AMD EPYC).", "a learned potential's quench of 6 small cells in LAMMPS (82 atoms): 174 s on 4 vCPUs (AMD EPYC).", "r²SCAN relaxation, 6 runs (79 to 82 atoms): 22 to 71 s each on 16 vCPUs (AMD EPYC, Intel Xeon).", "r²SCAN single point, 6 runs (79 to 82 atoms): 6 to 9 s each on 16 vCPUs (AMD EPYC, Intel Xeon).", "HSE06 single point, 6 runs (79 to 82 atoms): 18 to 41 s each on 16 vCPUs (AMD EPYC, Intel Xeon)."]}